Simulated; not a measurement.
{"material": "amorphous As₃₅Sb₁₂Te₅₃", "family": "selector and phase-change alloys", "design": {"base": "Te", "second": "As", "second_percent": 35, "third": "Sb", "third_percent": 12, "fourth": null, "fourth_percent": 0}, "nominal_atomic_percent": {"As": 35.0, "Sb": 12.0, "Te": 53.0}, "method": "One cell of this glass, which learned potentials quenched from the melt and DFT then relaxed. One cell's values scatter about the glass's. The melts were cooled under a load, which was chosen to bring six trial glasses near their measured densities. So fast a quench leaves more disorder than a real glass has, and the composition may really crystallise or unmix. VASP then calculated the cells in r²SCAN+rVV10 at one k-point, without spin. A cell counts as relaxed if no force is over 0.15 eV/Å. A learned potential proposes how the ions follow a strain or a field, and directions in which it slides are pinned. That can leave one cell's modulus a fifth too high. The moduli are Voigt's averages, an upper bound. Neighbours are counted within 0.4 Å of the sum of their covalent radii but not across four-membered rings, and their means are over the atoms. The mean bond length averages each kind of bond's median. The formation energy is from the elements' crystals and molecules, whose runs had their own cutoff and k-meshes, with no correction. The electrons' responses are plain r²SCAN's. The spectrum is of independent electrons on a finer mesh, with the empty bands raised by HSE06's shift. Tauc's line is fitted where α is 100,000 to 400,000 per cm. The index is at 1550 nm, from that spectrum alone. The index leaves out the defects' absorption, below the Tauc gap or under 0.25 eV in r²SCAN. A nearly gapless cell's index can be a fifth from the others'.", "check_against_measurements": {"summary": "Against measurements on chalcogenide films and glasses, this method's mean error, and its root-mean-square error in a change, were: density 3% low and 4% (32 cases, and 1 with no value); Young's modulus 14% low and 20% (32 cases); index 7% high and 11% (18 cases); dielectric constant κ 4% high and 24% (8 cases, and 2 with no value); Tauc gap 22% low and 29% (27 cases). Over amorphous materials of all sorts, they were 1% high and 2% for 50 bond lengths, and 1% high and 13% for 53 coordination numbers. Between like materials the Tauc gap did no better than predicting no change. There were too few cases to judge dielectric constant κ. No formation energy or thermal conductivity was compared.", "properties": {"density": {"bar": "met", "least_change_taken_as_resolved": "10%"}, "Young's modulus": {"bar": "missed, with an error in a change of 20%, against a bar of 13% and 44% for predicting no change", "least_change_taken_as_resolved": "22%"}, "refractive index": {"bar": "missed, with an error in a change of 11%, against a bar of 3.5% and 22% for predicting no change", "least_change_taken_as_resolved": "13%"}, "mean bond length": {"bar": "missed, with an error in a change of 2.7% among films, against a bar of 2% and 22% for predicting no change", "least_change_taken_as_resolved": "4%"}, "mean coordination number": {"bar": "missed, with an error in a change of 13% (15% among films), against a bar of 10% and 69% for predicting no change", "least_change_taken_as_resolved": "17%"}}, "failed": {"Tauc gap, between like materials": "an error in a change of 29%, against a bar of 9% and 24% for predicting no change"}}, "atoms_in_the_cell": {"As": 34, "Sb": 12, "Te": 52}, "density_g_per_cm3": 5.49, "youngs_modulus_gpa": 18.769, "mean_coordination": 2.592, "mean_bond_length_angstrom": 2.719, "formation_energy_ev_per_atom": 0.086, "bulk_modulus_gpa": 15.468, "shear_modulus_gpa": 7.231, "failures": [], "structure_from_the_learned_potential": {"cubic_cell_side_angstrom": 14.573, "positions_angstrom": {"As": [[13.514, 13.291, 6.769], [10.368, 13.805, 4.625], [3.73, 1.916, 10.517], [13.172, 8.046, 13.314], [0.936, 2.676, 1.929], [6.41, 1.843, 7.718], [2.084, 9.159, 6.723], [0.69, 9.336, 13.54], [14.024, 9.024, 8.297], [9.211, 0.175, 12.544], [13.999, 6.828, 11.297], [2.907, 7.956, 4.725], [3.599, 0.545, 12.628], [6.722, 11.193, 0.496], [6.953, 12.714, 7.593], [6.509, 13.731, 3.97], [5.353, 13.977, 6.163], [6.168, 9.241, 11.844], [1.224, 0.728, 13.234], [10.129, 2.467, 12.979], [5.627, 12.644, 13.416], [7.875, 7.649, 0.31], [9.743, 10.078, 0.531], [11.037, 13.334, 6.932], [0.758, 9.647, 1.415], [3.27, 9.443, 1.262], [4.151, 9.773, 3.571], [6.075, 1.157, 10.077], [0.728, 7.09, 7.384], [3.36, 8.725, 8.844], [5.909, 9.008, 14.267], [10.46, 8.908, 5.37], [0.769, 7.3, 2.154], [2.969, 6.97, 1.045]], "Sb": [[8.936, 4.033, 1.036], [12.18, 0.27, 10.381], [4.185, 2.561, 14.271], [1.134, 12.648, 3.556], [3.075, 2.184, 5.431], [5.653, 5.959, 3.031], [11.698, 11.868, 3.18], [12.41, 5.142, 3.403], [10.407, 9.804, 12.514], [1.256, 13.15, 10.179], [11.488, 5.554, 7.454], [8.078, 8.814, 8.6]], "Te": [[6.181, 6.651, 9.198], [1.943, 14.5, 7.639], [1.69, 3.863, 14.255], [8.494, 3.454, 7.782], [5.408, 13.235, 9.725], [8.236, 5.057, 10.028], [13.511, 13.612, 1.832], [1.065, 12.624, 13.24], [4.428, 4.127, 11.757], [0.698, 3.99, 5.956], [6.043, 10.276, 7.25], [13.922, 4.369, 8.427], [2.51, 0.596, 1.626], [11.18, 3.539, 5.352], [12.111, 7.881, 9.781], [11.92, 9.117, 1.631], [0.503, 1.338, 10.634], [7.857, 1.356, 4.447], [1.288, 9.816, 10.086], [3.138, 12.488, 6.149], [14.285, 0.286, 4.597], [4.557, 12.558, 1.233], [6.539, 5.411, 14.468], [10.052, 12.656, 0.795], [13.976, 10.876, 5.018], [9.335, 7.205, 12.679], [10.566, 10.466, 7.47], [11.196, 3.349, 10.668], [4.115, 10.857, 12.158], [5.403, 2.539, 3.586], [13.179, 12.198, 9.709], [4.388, 3.49, 7.591], [7.068, 1.703, 12.762], [4.725, 6.43, 5.769], [6.536, 8.71, 3.137], [8.702, 7.219, 6.34], [10.16, 6.805, 2.666], [2.528, 4.223, 3.383], [9.336, 14.344, 9.988], [8.213, 4.838, 3.736], [2.465, 6.277, 9.166], [12.398, 1.141, 7.68], [7.835, 1.431, 0.937], [12.723, 7.456, 5.692], [13.684, 6.081, 0.435], [13.277, 4.446, 12.22], [8.424, 12.04, 4.71], [11.501, 2.612, 2.215], [12.338, 1.788, 14.231], [2.419, 7.385, 13.091], [12.823, 12.444, 13.799], [8.053, 11.072, 11.414]]}}, "structure_relaxed_by_dft": {"cubic_cell_side_angstrom": 14.766, "positions_angstrom": {"As": [[13.725, 13.474, 6.867], [10.591, 13.794, 4.714], [3.801, 2.055, 10.682], [13.441, 8.143, 13.407], [0.683, 2.837, 1.572], [6.934, 1.752, 8.067], [2.14, 9.095, 6.786], [0.69, 9.556, 13.655], [14.263, 8.997, 8.391], [9.401, 0.196, 12.667], [14.304, 6.836, 11.451], [2.995, 7.823, 4.84], [3.622, 0.598, 12.717], [6.738, 11.402, 0.629], [7.293, 12.832, 7.715], [6.468, 13.507, 4.026], [5.602, 14.078, 6.325], [6.104, 9.543, 12.032], [1.2, 0.816, 13.204], [10.402, 2.483, 13.066], [5.902, 12.975, 13.661], [7.75, 7.836, 0.377], [9.584, 10.251, 0.671], [11.266, 13.307, 7.03], [0.704, 9.869, 1.36], [3.235, 9.719, 1.362], [4.062, 9.813, 3.724], [6.066, 1.069, 10.326], [0.689, 6.979, 7.53], [3.435, 8.582, 8.856], [5.823, 9.269, 14.461], [10.624, 9.02, 5.449], [0.865, 7.55, 2.123], [3.071, 7.269, 0.991]], "Sb": [[8.657, 4.024, 1.073], [12.524, 0.247, 10.451], [4.212, 2.63, 14.438], [1.116, 12.841, 3.616], [3.546, 1.857, 5.864], [5.672, 6.08, 3.257], [11.918, 11.923, 3.258], [12.317, 5.069, 3.347], [10.341, 9.997, 12.866], [1.441, 13.271, 10.23], [11.684, 5.713, 7.487], [8.25, 8.882, 8.76]], "Te": [[6.373, 6.797, 9.552], [1.977, 14.623, 7.653], [1.785, 4.083, 14.295], [8.926, 3.42, 8.358], [5.635, 13.312, 9.806], [8.605, 5.398, 10.351], [13.656, 13.811, 1.967], [0.946, 12.925, 13.28], [4.721, 4.173, 11.947], [1.29, 3.699, 5.885], [6.118, 10.504, 7.682], [13.991, 4.493, 8.482], [2.174, 0.714, 1.412], [11.257, 3.638, 5.46], [12.372, 7.977, 10.029], [11.741, 8.893, 1.506], [0.643, 1.293, 10.526], [7.348, 1.208, 3.845], [1.412, 9.838, 10.096], [3.384, 12.622, 6.28], [14.527, 0.339, 4.673], [4.7, 13.054, 1.215], [6.339, 5.581, 0.03], [10.24, 12.793, 0.912], [14.298, 11.048, 5.078], [9.267, 7.385, 12.953], [10.858, 10.52, 7.583], [11.61, 3.394, 10.777], [4.214, 11.337, 12.469], [4.613, 2.977, 3.344], [13.536, 12.388, 9.71], [5.1, 3.523, 7.548], [7.467, 2.004, 12.494], [5.022, 6.686, 5.998], [6.491, 8.932, 3.202], [8.742, 7.427, 6.362], [10.099, 6.825, 2.643], [2.153, 4.418, 3.277], [9.741, 14.161, 10.198], [8.117, 4.679, 3.861], [2.501, 6.164, 9.246], [12.65, 1.084, 7.715], [7.398, 1.418, 0.936], [12.886, 7.53, 5.625], [13.867, 6.351, 0.581], [13.308, 4.646, 12.614], [8.586, 12.099, 4.841], [11.306, 2.533, 2.274], [12.497, 1.891, 14.601], [2.525, 7.705, 13.23], [12.948, 12.641, 14.093], [8.118, 11.254, 11.568]]}}, "run_times": ["melt and quench on a learned NEP in LAMMPS, and an anneal on PET-MAD-S 1.6, 6 runs (98 to 102 atoms): 715 to 1,155 s each on 4 vCPUs (AMD EPYC, Intel Xeon).", "r²SCAN+rVV10 relaxation in VASP, 6 runs (98 to 102 atoms): 852 to 2,938 s each on 16 vCPUs (AMD EPYC).", "r²SCAN response to a field in VASP, with no result, 2 runs: 96 to 8,894 s each on 16 vCPUs (AMD EPYC).", "r²SCAN+rVV10 elastic constants in VASP, 6 runs (98 to 102 atoms): 843 to 1,564 s each on 16 vCPUs (AMD EPYC, Intel Xeon).", "HSE06 levels in VASP, 4 runs (98 to 102 atoms): 162 to 240 s each on 16 vCPUs (AMD EPYC, Intel Xeon).", "r²SCAN optical spectrum in VASP, 4 runs (98 to 102 atoms): 350 to 995 s each on 16 vCPUs (AMD EPYC, Intel Xeon).", "r²SCAN response to a field in VASP, 2 runs (102 atoms): 2,771 to 9,732 s each on 16 vCPUs (AMD EPYC, Intel Xeon).", "r²SCAN+rVV10 force constants in VASP (102 atoms): 858 s on 16 vCPUs (AMD EPYC)."]}